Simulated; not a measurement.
{"formula": "ScV6Sn6", "space_group": "P6/mmm", "property": "relaxed structure and formation energy", "method": {"name": "r²SCAN", "program": "dft", "known_error": "On alloys and other crystals with few anions or none in our tests, it missed measured formation enthalpies by 0.05 eV per atom and volumes by 1.5% on average. Its competing phases and elements may have used any of our builds. Put on one zero, their energies agreed within 0.13 meV per atom in nine of ten, but about one magnetic run in fifty ended in another state."}, "notes": ["A learned potential took the relaxation's first steps, and DFT finished it. No distortion of lower symmetry was looked for, except any that an order of spins or orbitals brings, so the crystal may be unstable against one.", "The values with spin–orbit coupling rest on a further run, with no atom moved. All the others leave it out.", "The hull is built from a list of measured and predicted phases of these elements, in the same method. Most of those were relaxed by a learned potential and then loosely by DFT, which in a few left the potential's cell as it was.", "In our tests the cohesive energies of 22 transition metals missed by 0.4 eV per atom on average, and a compound carries its elements' errors in proportion.", "The states at the Fermi level are averaged over about 0.1 eV.", "A label such as Sn1 counts that element's sites, in the structure's order.", "Our list of phases has no other structure of this formula, so none was compared.", "r²SCAN puts grey tin, the reference for Sn, about 0.1 eV per atom too far below white tin, the metal (against the real difference in Mehl et al., arXiv:2010.07168). So a metal's formation energy can be about 0.1 eV too high for each Sn atom, as our fit to measured intermetallics also finds, with a wide scatter. That changes its energy above the hull only where elemental Sn is a competing phase."], "values": {"formation_energy_eV_per_atom": -0.236, "energy_above_hull_meV_per_atom": 0, "cohesive_energy_eV_per_atom": 4.21, "band_gap_eV": 0.0, "states_at_fermi_level_per_eV_per_atom": 0.3, "unenhanced_sommerfeld_coefficient_mJ_per_K2_per_mol_of_atoms": 0.71, "density_g_per_cm3": 7.5, "volume_Å3_per_atom": 18.09, "magnetic_order": "none", "formation_energy_with_spin_orbit_eV_per_atom": -0.236, "band_gap_with_spin_orbit_eV": 0.0, "states_at_fermi_level_with_spin_orbit_per_eV_per_atom": 0.3, "dimensions_of_bonding": 3, "is_polar": false, "nearest_neighbours_Å": {"V–V": 2.72, "V–Sn": 2.77, "Sc–Sn": 2.94}, "neighbours": {"Sc": "8 Sn (2 at 2.94 and 6 at 3.14 Å)", "V": "4 V at 2.72 Å and 6 Sn (2 at 2.77 and 4 at 2.80 Å)", "Sn1": "6 V at 2.77 Å, 3 Sc at 3.14 Å and 3 Sn at 3.14 Å", "Sn2": "6 V at 2.80 Å and 9 Sn (3 at 3.14 and 6 at 3.55 Å)", "Sn3": "6 V at 2.80 Å, 1 Sc at 2.94 Å and 7 Sn (1 at 3.32 and 6 at 3.55 Å)"}, "shortest_distances_of_other_pairs_Å": {"Sc–V": 3.55}, "lowest_mixture_of_other_formulas": [{"formula": "V2Sn", "space_group": "I4/mmm", "share_of_atoms": 0.692, "formation_energy_eV_per_atom": -0.17, "structure_is_from": "OQMD"}, {"formula": "ScSn2", "space_group": "I4_1/amd", "share_of_atoms": 0.231, "formation_energy_eV_per_atom": -0.473, "structure_is_from": "the Materials Project"}, {"formula": "Sn", "share_of_atoms": 0.077}], "energy_above_that_mixture_meV_per_atom": -9}, "measured": ["Measured: band gap 0 eV (metallic, no gap)."], "structure": {"cell": {"a": 5.432, "c": 9.204}, "sites": [["Sc", "1a", 0, 0, 0], ["V", "6i", 0.5, 0, 0.2478], ["Sn", "2c", "1/3", "2/3", 0], ["Sn", "2d", "1/3", "2/3", 0.5], ["Sn", "2e", 0, 0, 0.3199]], "relaxed_in": "r²SCAN", "before_relaxation": {"source": "a guess, made by putting other elements into another crystal's structure, and relaxing or resizing it with learned potentials", "space_group": "P6/mmm", "cell": {"a": 5.447, "c": 9.271}, "sites": [["Sc", "1a", 0, 0, 0], ["V", "6i", 0.5, 0, 0.248], ["Sn", "2c", "1/3", "2/3", 0], ["Sn", "2d", "1/3", "2/3", 0.5], ["Sn", "2e", 0, 0, 0.3083]]}}, "notes_on_the_results": {"notes": ["The formation energy is relative to hcp Sc (ferromagnetic in r²SCAN, unlike the real metal; the moments lower that metal by about 40 meV per Sc atom), bcc V and grey Sn.", "No lower state came from starting with parallel spins."]}, "run_times": {"relaxation_and_ground_state": ["The learned potential PET-OMat, first guess at the structure, which DFT may not use (13 atoms): 11 s on 4 vCPUs (AMD EPYC).", "r²SCAN single point, 5 runs (13 atoms): from 15 s (245 k-points, light settings) to 24 s (486 k-points) on 4 vCPUs (AMD EPYC), summing to 94 s.", "r²SCAN relaxation (13 atoms, 196 k-points, 5 steps): 12 s on 16 vCPUs (AMD EPYC).", "r²SCAN single point with band energies (13 atoms, 245 k-points, bands at 90 k-points): 9 s on 16 vCPUs (AMD EPYC).", "r²SCAN single point with density of states (13 atoms, 108 k-points, 864-point k-mesh for the density of states): 21 s on 4 vCPUs (AMD EPYC).", "r²SCAN+SOC single point with density of states (13 atoms, 108 k-points, 864-point k-mesh for the density of states): 27 s on 16 vCPUs (AMD EPYC).", "Together these used 21 vCPU-minutes."]}}